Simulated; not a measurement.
{"formula": "CuGaCl4", "space_group": "Pna2_1", "property": "spontaneous polarisation and its reversal", "method": {"name": "r²SCAN, by the Berry phase along a path from a relaxed non-polar structure, at 0 K", "program": "The DFT code, with our own scripts for that structure, the path, the branch and the barrier", "known_error": "In our tests on 22 ferroelectric phases, the polarisation at 0 K was typically 28% from the one measured at finite temperature and usually too high, by half or more in all five with barriers under 5 meV per atom. At worst it was 6.6 times the measured one in SrBi₂Ta₂O₉ and 3.5 times in Sn₂P₂S₆, or 1.9 and 2.3 times other published values, which we took up only after seeing those misses. No measurement tests the barrier or the field."}, "notes": ["The polarisation is the change from the reference, a non-polar structure halfway to the reversed crystal, on the one branch that the Berry phase follows over 7 points of a path from there to the crystal, which are interpolated and not relaxed. It is the charge that this route carries, and one that moves other atoms, or turns whole molecules, can give another size or the opposite sign.", "The reference was relaxed with its symmetry held, and is given with its own axes, origin and order of sites.", "The shifts of the crystal's sites run from the reference to the crystal, and are measured from the mean of the Cl atoms.", "The reference is the top of the path. Another route could be easier.", "The ideal field comes from the path's steepest slope of the energy against the polarisation, with the whole crystal turning over at once. Real crystals switch at far lower fields, by moving the walls between domains, if they don't break down first.", "Of six far references that were found, DFT was given only the two that a learned potential, PET-OMat, chose after relaxing each itself. No value here is the potential's.", "References were sought only in the crystal's primitive cell. An antipolar order that needs a larger cell wasn't tried, and could lie far lower, even below the crystal.", "The remaining notes are on the crystal's structure and ground state.", "r²SCAN puts Cu's and Ag's filled d levels too high, so such a compound's gap is typically 1 to 2 eV too narrow, and can close."], "caution": "Some of these results are doubtful; see the notes after them.", "values": {"spontaneous_polarisation_μC_per_cm2": 32.4, "switching_barrier_upper_bound_meV_per_atom": 96.5, "polar_well_depth_upper_bound_meV_per_atom": 96.5, "ideal_switching_field_upper_bound_MV_per_cm": 32.9, "its_components_along_the_axes_μC_per_cm2": {"c": 32.4}, "quanta_between_branches_μC_per_cm2": {"c": 16.2}, "shifts_along_the_polarisation_Å": {"Cu": 0.8, "Ga": 0.77, "Cl1": 0.06, "Cl2": -0.11, "Cl3": 0.03, "Cl4": 0.02}, "reference_band_gap_eV": 1.26, "reference_energy_above_the_crystal_meV_per_atom": 96.5, "reference_structure": {"space_group": "Pnma", "cell": {"a": 12.589, "b": 5.292, "c": 8.882}, "sites": [["Cu", "4c", 0.1725, 0.25, 0.0078], ["Ga", "4c", 0.422, 0.25, 0.2586], ["Cl", "4c", 0.0933, 0.25, 0.7769], ["Cl", "4c", 0.0954, 0.25, 0.2405], ["Cl", "4c", 0.3355, 0.25, 0.4705], ["Cl", "4c", 0.355, 0.25, 0.032]]}}, "structure": {"cell": {"a": 12.838, "b": 7.704, "c": 6.152}, "sites": [["Cu", "4a", 0.1633, 0.0077, 0], ["Ga", "4a", 0.0872, 0.7578, 0.4958], ["Cl", "4a", 0.0744, 0.2516, 0.8801], ["Cl", "4a", 0.0924, 0.7578, 0.8529], ["Cl", "4a", 0.1644, 0.9933, 0.3745], ["Cl", "4a", 0.1665, 0.5248, 0.3737]], "relaxed_in": "r²SCAN", "starting_structure": "a calculated one from the Materials Cloud three-dimensional crystals database, as copied in the data set Massive Atomic Diversity"}, "ground_state": {"method": "r²SCAN", "program": "dft", "energy_above_hull_meV_per_atom": 0, "magnetic_order": "none"}, "notes_on_the_results": {"notes": ["The path has a gap at every point that was calculated.", "The search went on to far references, which take a large shear, or a shift of over 1.2 Å for some atom or 0.56 Å as a root mean square. Their paths' values are printed only for comparison, since a real crystal may well not switch by so long a route.", "A far one, in space group Pnna, lies 121 meV per atom above the crystal. Its unrelaxed path's barrier is 150 meV per atom, and it carries 16.2 μC/cm²."]}, "run_times": {"this_property": ["r²SCAN relaxation, 7 runs (24 atoms): from 8 s (24 k-points, 2 steps) to 26 s (18 k-points, 17 steps) on 16 vCPUs (AMD EPYC), summing to 1.8 min.", "r²SCAN single point (24 atoms, 60 k-points): 30 s on 4 vCPUs (AMD EPYC).", "r²SCAN single point (24 atoms, 80 k-points): 13 s on 16 vCPUs (AMD EPYC).", "r²SCAN single point with band energies, 3 runs (24 atoms): from 10 s (16 k-points, bands at 20 k-points) to 15 s (24 k-points, bands at 43 k-points) on 16 vCPUs (AMD EPYC), summing to 37 s.", "r²SCAN single point with band energies (24 atoms, 24 k-points, bands at 8 k-points): 24 s on 4 vCPUs (AMD EPYC).", "r²SCAN single point with Berry-phase polarisation, 17 runs (24 atoms): from 29 s to 46 s (both of those: 60 k-points) on 4 vCPUs (AMD EPYC), summing to 11 min.", "r²SCAN single point with Berry-phase polarisation (24 atoms, 60 k-points): 19 s on 16 vCPUs (AMD EPYC).", "The learned potential PET-OMat, screening of polarisation-switching paths (24 atoms, 6 paths): 32 s on 4 vCPUs (Intel Xeon).", "Together these used 99 vCPU-minutes."]}}